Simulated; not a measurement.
{"formula": "LaNiO3", "space_group": "P4/mbm", "property": "magnetic ground state among collinear orders", "method": {"name": "r²SCAN+U (U = 2.4 eV on Ni)", "program": "dft", "known_error": "On oxides and halides with a U in our tests, it told rightly whether a magnet has a net moment or is an antiferromagnet in 158 of 184, missed measured ordered moments by 0.3 μB on average, and gave an order to 10 of 11 that really have none. Its competing phases and elements may have used any of our builds. Put on one zero, their energies agreed within 0.13 meV per atom in nine of ten, but about one magnetic run in fifty ended in another state."}, "notes": ["The moments are spins alone, and a site's is that within a sphere whose radius is about 0.4 of its atom's shortest bond.", "A label such as O1 counts that element's sites, in the structure's order.", "The polarisation is averaged over about 0.1 eV."], "caution": "Some of these results are doubtful; see the notes after them.", "values": {"magnetic_order": "ferromagnetic", "kind_of_order_is_decided_in_this_method": true, "net_moment_μB_per_formula_unit": 1.0, "magnetisation_T": 0.21, "site_moments_μB": {"Ni": 1.18, "O1": -0.08, "O2": -0.08}, "spin_polarisation_at_fermi_level_percent": 100, "whole_band_gap_of_the_insulating_spin_eV": 2.44, "list_of_orders": [{"order": "parallel spins", "energy_meV_per_magnetic_atom": 0}, {"order": "spins opposed in none of the Ni–Ni pairs at 3.82 Å, half at 3.88 Å and none at 5.40 Å", "energy_meV_per_magnetic_atom": 40}, {"order": "spins opposed in half of the Ni–Ni pairs at 3.82 Å, none at 3.88 Å and half at 5.40 Å", "energy_meV_per_magnetic_atom": 92}, {"order": "spins opposed in half of the Ni–Ni pairs at 3.82 Å, none at 3.88 Å and all at 5.40 Å", "energy_meV_per_magnetic_atom": 125}, {"order": "spins opposed in all of the Ni–Ni pairs at 3.82 Å, all at 3.88 Å and none at 5.40 Å (0.8 μB on Ni)", "energy_meV_per_magnetic_atom": 427}]}, "structure": {"cell": {"a": 5.4, "c": 3.882}, "sites": [["La", "2c", 0, 0.5, 0.5], ["Ni", "2a", 0, 0, 0], ["O", "2b", 0, 0, 0.5], ["O", "4g", 0.2155, 0.7155, 0]], "relaxed_in": "r²SCAN+U (U = 2.4 eV on Ni)", "starting_structure": "a calculated one from the Alexandria database"}, "ground_state": {"method": "r²SCAN+U", "program": "dft", "energy_above_hull_meV_per_atom": 15}, "notes_on_the_results": {"notes": ["By their coarse meshes of k-points, the list's energies can be several meV off.", "The crystal lies 15 meV per atom above another structure of this formula, a measured one (COD 1000308) in space group R-3c.", "The pairs that O bridges at over 140° are Ni–O–Ni at 3.82 Å (164°) and 3.88 Å (180°).", "This is the lowest state found from ten collinear starts. The list's distances and energies, per Ni, are from rougher runs with fewer k-points, on the structure relaxed from parallel spins. With the two compared states relaxed and with the full k-points, the best other state lies 36 meV per Ni higher. The best other state turns over less often than the simplest orders do, as with two layers up and two down, or unevenly, as with one spin in four. Against parallel spins, the lowest of the simplest lies at +116 meV per Ni with the full k-points. The list leaves out further states, from +130 up.", "The Ni ions lie on a symmetry axis and, by a rough count from the net moment, may have their d level partly filled, and no run started from a Jahn–Teller distortion that alternates from ion to ion. So r²SCAN+U could have missed a gap that needs such a distortion, or an order of the orbitals or charges.", "The electrons with a U may settle in several states, and this is the lowest that a search found in this cell.", "It is a half-metal, with its gap in the minority spin.", "The crystal comes out as a metal with its U, which suits insulators: a U favours moments, and an order of charges or orbitals that would open a gap can be missed."]}}